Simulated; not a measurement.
{"formula": "C12H8F2N2", "space_group": "P2_1/c", "property": "band gap under pressure", "method": {"name": "r²SCAN+rVV10, from cells of slightly less and more volume with the shape and atoms relaxed, at 0 K", "program": "dft", "known_error": "In our tests of r²SCAN on nine mostly stiff crystals without moments, the gap's dE/d ln V was on average 1.0 eV from the measured one and its dE/dP 7 meV per GPa, though a soft crystal's error per GPa can be many times that."}, "notes": ["Its molecules, chains or layers are only weakly bound to one another, so the modulus, and any slope per GPa, is rough."], "caution": "Some of these results are doubtful; see the notes after them.", "values": {"gap_slope_with_pressure_meV_per_GPa": -195, "gap_slope_with_log_volume_eV": 2.46, "least_direct_gap_slope_with_log_volume_eV": 0.68, "hydrostatic_bulk_modulus_GPa": 12.6}, "structure": {"cell": {"a": 9.754, "b": 3.652, "c": 12.963, "beta": 95.8}, "sites": [["C", "4e", 0.1159, 0.1176, 0.337], ["C", "4e", 0.1506, 0.5233, 0.9369], ["C", "4e", 0.2115, 0.1244, 0.2653], ["C", "4e", 0.2852, 0.6498, 0.9615], ["C", "4e", 0.3446, 0.5072, 0.7924], ["C", "4e", 0.3825, 0.6435, 0.8912], ["H", "4e", 0.0123, 0.2202, 0.3183], ["H", "4e", 0.1834, 0.2342, 0.1882], ["H", "4e", 0.4193, 0.5053, 0.736], ["H", "4e", 0.4849, 0.749, 0.914], ["N", "4e", 0.0614, 0.5441, 0.0147], ["F", "4e", 0.3212, 0.7124, 0.5567]], "relaxed_in": "r²SCAN+rVV10", "starting_structure": "a measured one from the Crystallography Open Database"}, "ground_state": {"method": "r²SCAN+rVV10", "program": "dft", "energy_above_hull_meV_per_atom": 386, "band_gap_eV": 1.84, "magnetic_order": "none"}, "notes_on_the_results": {"notes": ["With 2% less and more volume (steps of 0.02 in ln V), and the shape and atoms relaxed, the pressure changes by +0.27 and −0.23 GPa, which is a bulk modulus of 12.6 GPa. Each 1% of volume changes a by 0.14%, b by 0.53% and c by 0.33%, and the angles too.", "The r²SCAN+rVV10 gap changes by −50 meV when squeezed and by +48 meV when stretched, so dE/d ln V is 2.46 eV and dE/dP is −195.4 meV per GPa.", "The least direct gap changes by −14 meV when squeezed and by +14 meV when stretched, so its dE/d ln V is 0.68 eV and its dE/dP is −54.1 meV per GPa.", "A slope of under 1 eV in the volume is within the method's error, so even its sign is unsure.", "The remaining notes are on the crystal's structure and ground state.", "In our tests on crystals of molecules, so narrow a gap in r²SCAN+rVV10 was typically 25 to 40% narrower than HSE06's, which may itself be too narrow."]}, "run_times": {"this_property": ["r²SCAN+rVV10 relaxation in a fixed cell, 9 runs (48 atoms, 84 k-points): from 10 s (2 steps) to 51 s (8 steps) on 16 vCPUs, summing to 4.4 min.", "r²SCAN+rVV10 single point with band energies, 3 runs (48 atoms, 20 k-points, bands at 54 k-points): 14 to 22 s each on 16 vCPUs (Intel Xeon), summing to 53 s.", "Together these used 85 vCPU-minutes."]}}